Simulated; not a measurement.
{"case": "As in place of Ge at the interface of GeO₂ on Ge(001)", "method": "The results below are calculated by density functional theory, and not measured. Each follows the name of its functional. The learned potential PET-MAD relaxed 280 starting structures. From its lowest, undistorted sites and displacements of the best, r²SCAN in our DFT code (PAW, 500 eV, Gaussian smearing of 0.1 eV) relaxed 30 to 0.02 eV/Å on a shifted 3×3 k-mesh, and gave the listed sites' values on 5×5. The slab has a dipole correction. Its two ends are held, at the distance that PET-MAD's relaxation or else the clean cell gave, unless r²SCAN's stress across it was over 0.3 GPa and so reset that. HSE06, also in our DFT code, ran on the whole cell at r²SCAN's structures. Its value is its difference from r²SCAN on 2×2, added to r²SCAN's. Taking that on 2×2 with another shift instead moves the energies and shifts that are given by up to 0.12 eV. A site has spin only where a moment is given, but HSE06 also allows it on the others that have no wide gap. Nothing has spin–orbit coupling.", "check_against_measurements": "This method failed its check against measurements: at Si/SiO₂, r²SCAN missed six segregation energies from silicon's interior by 0.46 eV (root mean square), binding all five donors and acceptors 0.4 to 0.5 eV too weakly, and HSE06 did no better. Four energies that involve the oxide's interior put the dopant 2.5 to 4.6 eV too high there, and five potential steps missed measured changes in the band offset, mostly at unknown densities of dopant, by 1.06 eV, against 0.64 eV for guessing no change. No measurement tested the offsets themselves, which site is lowest, or any interface but SiO₂ on Si and on SiC.", "numerical_checks": "In 13 cases at insulators, r²SCAN single points in VASP came within 0.06 eV of our DFT code's for one segregation energy each and any shift, and a finer k-mesh moved those by up to 0.03 eV. A longer search found one lower site for that energy, of N by 0.18 eV, and a form of Se in Si that only a dense sheet can take.", "limits": "This is one ordered interface at 0 K, with one dopant atom in each cell. It has no steps, dislocations, vacancies, clusters or second phases, which can dominate a real sample, and nothing tests whether so much of the dopant would dissolve.", "interface": "Calculated figures here are r²SCAN's, unless another method is named. The slab has 30 Å of Ge(001), at r²SCAN's lattice constant (a = 5.676 Å), under 17 Å of GeO₂. The oxide is one small network of GeO₄ tetrahedra, of about 3.6 g/cm³ on average, which stands in for the glass but repeats with the cell. The middle of its widest cage is about 2.9 Å from the nearest atom. No bond dangles, and hydrogen closes both outer faces. The cell has four Ge atoms that bond both to O and to the semiconductor, with which they are counted. They lie in one plane, and each has two O neighbours. Two O atoms each bridge two of them. It is from 96 networks that were annealed by switching bonds under a model of springs. Of the denser ones, the learned potential PET-MAD picked and annealed four of low energy, and r²SCAN's energies chose among those. A real interface has many local structures, and this is only one. It was relaxed in r²SCAN with its top free, and its outer atoms at both ends are held from then on. Two dozen coolings of 3 ps with PET-MAD, which began at 700 to 1900 K, all returned to it.", "definitions": "The segregation energy is that of the cell with As on the lowest site found at the interface, less that with it on the lowest found in one side's interior, both in place of Ge. It is negative where the dopant prefers the interface, which reaches from about 3.6 Å under the boundary to 3.5 Å over it. The boundary is the height at which Ge, below, meets GeO₂. The energies in sites count from that lowest site at the interface. Every cell is neutral and has one dopant, so in an interior too the dopants form a sheet. Its carriers can pass to the other side, 1 to 2 nm away, so that reference isn't a bulk crystal's at a set Fermi level. The shift, or potential step, is the rise that the dopant gives to the bands of GeO₂ against those of Ge, from the electrostatic potential at each side's deep atoms. As was also tried in place of O or as an interstitial, with DFT only where the potential put that near the lowest. Sites that replace different atoms are compared at the chemical potentials that the crystals Ge and GeO₂ set, which is the oxygen-poor limit, with silica or germania in the quartz form.", "warnings": ["There is no value at a lower density, so how far the results are from a lone dopant's is untested.", "Some of these results are doubtful; see the notes after them."], "dopant_density_in_1e14_per_cm2": 1.55, "segregation_energy_eV": {"from the interior of Ge": {"r2SCAN": -0.07, "HSE06": -0.07}, "from the interior of GeO₂": {"r2SCAN": null, "HSE06": null}}, "potential_step_eV": {"r2SCAN": -0.23, "HSE06": -0.17}, "lowest_site_at_the_interface": {"relaxed_in": "r2SCAN", "place": "the second atomic layer of Ge", "sort": "in place of Ge", "height_over_the_boundary_A": -2.0, "neighbours": "4 Ge at 2.45 to 2.61 Å", "replaces_atom": 6}, "partition_energy_eV": {"inside GeO₂ less inside Ge": {"r2SCAN": null, "HSE06": null}}, "sites": [{"relaxed_in": "r2SCAN", "place": "the interior of Ge", "sort": "in place of Ge", "height_over_the_boundary_A": -13.3, "neighbours": "4 Ge at 2.53 Å", "replaces_atom": 37, "counts_as_the_interface": false, "energy_eV": {"r2SCAN": 0.07, "HSE06": 0.07}}, {"relaxed_in": "r2SCAN", "place": "the sixth atomic layer of Ge", "sort": "in place of Ge", "height_over_the_boundary_A": -7.6, "neighbours": "4 Ge at 2.51 to 2.54 Å", "replaces_atom": 22, "counts_as_the_interface": false, "energy_eV": {"r2SCAN": 0.1}, "raises_the_upper_ends_levels_against_the_lowers_by_eV": {"r2SCAN": -0.19}}, {"relaxed_in": "r2SCAN", "place": "the third atomic layer of Ge", "sort": "in place of Ge", "height_over_the_boundary_A": -3.3, "neighbours": "4 Ge at 2.47 to 2.56 Å", "replaces_atom": 11, "counts_as_the_interface": true, "energy_eV": {"r2SCAN": 0.13}, "potential_step_eV": {"r2SCAN": -0.31}}, {"relaxed_in": "r2SCAN", "place": "the second atomic layer of Ge", "sort": "in place of Ge", "height_over_the_boundary_A": -2.0, "neighbours": "4 Ge at 2.47 to 2.56 Å", "replaces_atom": 7, "counts_as_the_interface": true, "energy_eV": {"r2SCAN": 0.05, "HSE06": 0.07}, "potential_step_eV": {"r2SCAN": -0.57, "HSE06": -0.66}}, {"relaxed_in": "r2SCAN", "place": "the second atomic layer of Ge", "sort": "in place of Ge", "height_over_the_boundary_A": -2.0, "neighbours": "4 Ge at 2.45 to 2.61 Å", "replaces_atom": 6, "counts_as_the_interface": true, "energy_eV": {"r2SCAN": 0.0, "HSE06": 0.0}, "potential_step_eV": {"r2SCAN": -0.23, "HSE06": -0.17}}, {"relaxed_in": "r2SCAN", "place": "the second atomic layer of Ge", "sort": "in place of Ge", "height_over_the_boundary_A": -1.9, "neighbours": "4 Ge at 2.48 to 2.78 Å", "replaces_atom": 5, "largest_move_of_another_atom_A": 0.7, "moment_muB": {"r2SCAN": 1.0}, "counts_as_the_interface": true, "energy_eV": {"r2SCAN": 0.09}, "potential_step_eV": {"r2SCAN": 0.07}}, {"relaxed_in": "r2SCAN", "place": "the second atomic layer of Ge", "sort": "in place of Ge", "height_over_the_boundary_A": -1.8, "neighbours": "4 Ge at 2.50 to 2.58 Å", "replaces_atom": 8, "counts_as_the_interface": true, "energy_eV": {"r2SCAN": 0.1}, "potential_step_eV": {"r2SCAN": -0.34}}, {"relaxed_in": "r2SCAN", "place": "the first atomic layer of Ge", "sort": "in place of Ge", "height_over_the_boundary_A": -0.7, "neighbours": "2 O at 1.75 to 1.79 Å and 2 Ge at 2.50 to 2.57 Å", "replaces_atom": 2, "counts_as_the_interface": true, "energy_eV": {"r2SCAN": 1.05}, "potential_step_eV": {"r2SCAN": -0.41}}, {"relaxed_in": "r2SCAN", "place": "the interior of GeO₂", "sort": "in place of Ge", "height_over_the_boundary_A": 6.9, "neighbours": "4 O at 1.73 to 1.88 Å", "replaces_atom": 99, "largest_move_of_another_atom_A": 0.8, "moment_muB": {"r2SCAN": 1.0}, "counts_as_the_interface": false, "energy_eV": {"r2SCAN": 2.22, "HSE06": 2.24}}, {"relaxed_in": "r2SCAN", "place": "the interior of GeO₂", "sort": "in place of Ge", "height_over_the_boundary_A": 7.5, "neighbours": "4 O at 1.76 to 1.90 Å", "replaces_atom": 97, "moment_muB": {"r2SCAN": 1.0}, "counts_as_the_interface": false, "energy_eV": {"r2SCAN": 2.23}, "raises_the_upper_ends_levels_against_the_lowers_by_eV": {"r2SCAN": -0.13}}, {"relaxed_in": "r2SCAN", "place": "the interior of GeO₂", "sort": "in place of O", "height_over_the_boundary_A": 8.8, "neighbours": "2 Ge at 2.38 to 2.42 Å", "replaces_atom": 138, "moved_off_that_site_A": 1.0, "moment_muB": {"r2SCAN": 1.0}, "counts_as_the_interface": false, "energy_eV": {"r2SCAN": 0.48}, "raises_the_upper_ends_levels_against_the_lowers_by_eV": {"r2SCAN": -0.27}}, {"relaxed_in": "r2SCAN", "place": "the interior of GeO₂", "sort": "in place of O", "height_over_the_boundary_A": 9.2, "neighbours": "2 Ge at 2.36 to 2.40 Å", "replaces_atom": 140, "moved_off_that_site_A": 1.1, "moment_muB": {"r2SCAN": 1.0}, "counts_as_the_interface": false, "energy_eV": {"r2SCAN": 0.56}, "raises_the_upper_ends_levels_against_the_lowers_by_eV": {"r2SCAN": 0.43}}], "change_in_an_electrons_potential_energy": {"about": "In r²SCAN, with the dopant on that lowest site: the median over the other atoms in slices of 4 Å, against the deep atoms of Ge.", "height_over_the_boundary_A": [-30, -26, -22, -18, -14, -10, -6, -2, 2, 6, 10, 14, 16], "eV": [0.0, 0.0, 0.0, 0.0, -0.01, -0.03, -0.1, -0.23, -0.23, -0.23, -0.23, -0.23, -0.23]}, "why_null": ["For r²SCAN's segregation energy from GeO₂, HSE06's segregation energy from GeO₂, r²SCAN's partition energy and HSE06's partition energy: such values for the interior of SiO₂ missed measurements by 2.5 eV or more, so the calculated energies in the oxide are given only in sites."], "structures": {"about": "Cartesian positions in Å, both relaxed in r²SCAN. The doped one has the lowest site at the interface, and began from PET-MAD's relaxed structure. Atoms count from 1.", "cell": [[8.0271, 0.0, 0.0], [0.0, 8.0271, 0.0], [0.0, 0.0, 61.9253]], "boundary_z": 37.73, "held_atoms": [81, 82, 83, 84, 85, 86, 87, 88, 89, 90, 91, 92, 93, 94, 95, 96, 104, 108, 113, 118, 119, 120, 121, 123, 129, 133, 139, 144], "clean": ["Ge 3.876 1.667 37.142", "Ge 4.126 6.406 37.097", "Ge 8.001 2.285 37.131", "Ge 0.034 5.613 37.296", "Ge 5.948 2.057 35.851", "Ge 6.129 6.059 35.801", "Ge 1.938 1.941 35.719", "Ge 2.028 5.996 35.889", "Ge 5.991 4.042 34.399", "Ge 6.077 0.048 34.403", "Ge 1.945 7.948 34.366", "Ge 2.034 4.014 34.407", "Ge 4.010 4.025 32.954", "Ge 4.020 8.002 33.017", "Ge 8.015 0.002 32.912", "Ge 0.000 4.018 33.002", "Ge 4.016 1.987 31.580", "Ge 4.012 6.030 31.547", "Ge 0.015 2.031 31.545", "Ge 8.003 6.001 31.542", "Ge 6.019 2.004 30.143", "Ge 6.008 6.009 30.115", "Ge 2.022 2.011 30.133", "Ge 1.997 6.024 30.135", "Ge 6.009 4.001 28.705", "Ge 6.021 8.028 28.713", "Ge 2.003 0.003 28.713", "Ge 2.014 4.017 28.712", "Ge 4.010 4.012 27.280", "Ge 4.012 0.000 27.293", "Ge -0.001 0.002 27.289", "Ge 0.000 4.008 27.296", "Ge 4.009 2.003 25.865", "Ge 4.014 6.023 25.867", "Ge -0.001 2.007 25.868", "Ge -0.001 6.017 25.874", "Ge 6.018 2.006 24.447", "Ge 6.022 6.020 24.448", "Ge 2.004 2.004 24.444", "Ge 2.005 6.019 24.449", "Ge 6.019 4.013 23.027", "Ge 6.021 8.027 23.026", "Ge 2.004 8.024 23.025", "Ge 2.006 4.013 23.026", "Ge 4.013 4.013 21.605", "Ge 4.013 8.025 21.606", "Ge -0.001 8.026 21.603", "Ge -0.001 4.013 21.605", "Ge 4.013 2.006 20.185", "Ge 4.013 6.020 20.183", "Ge -0.001 2.007 20.183", "Ge 8.026 6.019 20.183", "Ge 6.019 2.006 18.763", "Ge 6.019 6.019 18.762", "Ge 2.006 2.006 18.763", "Ge 2.006 6.020 18.762", "Ge 6.019 4.013 17.341", "Ge 6.020 8.027 17.341", "Ge 2.006 8.027 17.341", "Ge 2.006 4.013 17.341", "Ge 4.013 4.013 15.920", "Ge 4.013 8.027 15.920", "Ge -0.001 8.027 15.920", "Ge -0.001 4.013 15.921", "Ge 4.013 2.006 14.499", "Ge 4.013 6.020 14.500", "Ge 0.000 2.006 14.500", "Ge 0.000 6.020 14.500", "Ge 6.020 2.007 13.079", "Ge 6.020 6.020 13.079", "Ge 2.006 2.006 13.079", "Ge 2.006 6.020 13.079", "Ge 6.020 4.013 11.660", "Ge 6.020 8.027 11.660", "Ge 2.006 8.027 11.660", "Ge 2.006 4.013 11.660", "Ge 4.013 4.014 10.243", "Ge 4.013 8.027 10.243", "Ge 0.000 8.027 10.243", "Ge 0.000 4.014 10.243", "Ge 4.014 2.007 8.832", "Ge 4.014 6.020 8.832", "Ge 0.000 2.007 8.832", "Ge 0.000 6.020 8.832", "Ge 6.020 2.007 7.413", "Ge 6.020 6.020 7.413", "Ge 2.007 2.007 7.413", "Ge 2.007 6.020 7.413", "H 6.020 0.818 6.450", "H 6.020 3.196 6.450", "H 6.020 7.209 6.450", "H 6.020 4.831 6.450", "H 2.007 3.196 6.450", "H 2.007 0.818 6.450", "H 2.007 4.831 6.450", "H 2.007 7.209 6.450", "Ge 7.609 3.273 45.441", "Ge 7.651 6.849 49.259", "Ge 2.911 5.991 44.554", "Ge 0.466 4.006 48.285", "Ge 5.401 6.855 42.627", "Ge 3.297 4.952 49.838", "Ge 0.066 1.557 40.269", "Ge 3.054 3.064 53.913", "Ge 3.123 2.683 40.228", "Ge 0.782 6.549 40.362", "Ge 4.555 3.176 44.752", "Ge 0.367 4.806 53.987", "Ge 4.250 2.291 51.121", "Ge 4.688 7.816 49.187", "Ge 3.561 0.571 46.463", "Ge 5.453 1.869 42.007", "Ge 6.067 2.461 53.647", "Ge 3.937 5.746 40.140", "Ge 0.491 1.130 47.338", "Ge 0.096 5.277 43.200", "Ge 1.565 6.677 51.797", "H 2.090 7.804 52.651", "H 7.842 5.519 55.205", "H 6.179 1.213 54.505", "H 2.640 1.928 54.836", "O 0.214 0.012 41.078", "O 2.084 4.485 54.239", "O 0.081 3.915 37.808", "O 5.901 0.467 42.928", "O 3.892 6.291 48.899", "O 3.800 0.832 50.270", "O 2.076 4.175 48.887", "O 4.747 3.518 54.183", "O 7.968 1.583 45.735", "O 0.983 7.268 50.255", "O 1.238 6.215 44.125", "O 2.914 2.523 52.240", "O 0.085 3.632 43.806", "O 3.264 4.327 44.952", "O 0.445 5.264 41.492", "O 4.891 0.520 47.606", "O 5.910 3.576 45.775", "O 7.617 3.261 53.725", "O 7.942 7.558 47.687", "O 6.222 7.536 49.966", "O 5.136 3.178 43.106", "O 3.247 6.970 45.942", "O 0.230 5.807 52.554", "O 3.607 4.218 40.905", "O 7.422 5.123 49.091", "O 5.304 6.522 40.910", "O 7.964 2.341 48.502", "O 3.911 1.587 45.096", "O 7.930 6.376 38.868", "O 4.044 0.023 37.779", "O 3.775 6.534 43.144", "O 2.827 5.510 51.426", "O 2.232 1.192 47.402", "O 4.482 3.691 50.098", "O 4.445 5.407 38.508", "O 6.523 5.891 43.533", "O 0.478 4.294 46.552", "O 6.700 2.394 40.900", "O 3.469 2.679 38.524", "O 1.435 2.569 40.591", "O 7.966 1.238 38.552", "O 2.489 6.723 40.036", "O 4.019 1.459 41.088", "O 5.752 2.023 51.978"], "doped": ["Ge 3.907 1.645 37.073", "Ge 4.177 6.383 37.004", "Ge 8.056 2.169 37.147", "Ge 0.128 5.425 37.406", "Ge 5.981 2.081 35.842", "As 6.251 6.087 35.742", "Ge 1.950 1.898 35.671", "Ge 2.045 5.965 35.853", "Ge 5.992 4.028 34.346", "Ge 5.962 0.128 34.307", "Ge 1.907 7.921 34.315", "Ge 2.025 3.986 34.367", "Ge 3.992 4.041 32.908", "Ge 3.934 8.057 32.911", "Ge 7.956 0.015 32.879", "Ge -0.002 4.033 32.946", "Ge 3.967 2.034 31.475", "Ge 3.983 6.051 31.493", "Ge -0.015 2.040 31.493", "Ge 7.972 6.024 31.489", "Ge 5.993 2.032 30.083", "Ge 5.978 6.026 30.057", "Ge 1.971 2.067 30.042", "Ge 1.966 6.054 30.076", "Ge 5.981 4.025 28.637", "Ge 5.994 8.051 28.657", "Ge 1.970 0.036 28.653", "Ge 1.958 4.065 28.625", "Ge 3.975 4.041 27.220", "Ge 3.982 0.026 27.235", "Ge -0.032 0.029 27.226", "Ge -0.044 4.054 27.208", "Ge 3.979 2.030 25.806", "Ge 3.985 6.050 25.804", "Ge -0.032 2.036 25.804", "Ge -0.039 6.058 25.791", "Ge 5.988 2.033 24.384", "Ge 5.985 6.055 24.372", "Ge 1.976 2.029 24.382", "Ge 1.977 6.048 24.384", "Ge 5.992 4.040 22.962", "Ge 5.989 8.058 22.954", "Ge 1.979 8.051 22.958", "Ge 1.981 4.038 22.964", "Ge 3.987 4.036 21.540", "Ge 3.985 8.053 21.534", "Ge -0.027 8.050 21.539", "Ge -0.026 4.035 21.543", "Ge 3.989 2.031 20.116", "Ge 3.991 6.042 20.119", "Ge -0.022 2.029 20.119", "Ge 8.004 6.040 20.120", "Ge 5.999 2.025 18.698", "Ge 5.999 6.037 18.699", "Ge 1.984 2.026 18.696", "Ge 1.985 6.038 18.698", "Ge 6.003 4.030 17.277", "Ge 6.003 8.043 17.278", "Ge 1.989 8.044 17.278", "Ge 1.989 4.031 17.276", "Ge 3.998 4.026 15.857", "Ge 3.998 8.040 15.858", "Ge -0.016 8.040 15.857", "Ge -0.016 4.027 15.856", "Ge 4.002 2.018 14.437", "Ge 4.002 6.032 14.437", "Ge -0.012 2.018 14.437", "Ge -0.012 6.032 14.436", "Ge 6.010 2.014 13.017", "Ge 6.010 6.028 13.017", "Ge 1.996 2.014 13.017", "Ge 1.996 6.028 13.017", "Ge 6.014 4.020 11.598", "Ge 6.014 8.033 11.598", "Ge 2.000 8.033 11.598", "Ge 2.000 4.020 11.598", "Ge 4.008 4.015 10.182", "Ge 4.008 8.028 10.181", "Ge -0.005 8.028 10.181", "Ge -0.005 4.015 10.182", "Ge 4.014 2.007 8.771", "Ge 4.014 6.020 8.771", "Ge 0.000 2.007 8.771", "Ge 0.000 6.020 8.771", "Ge 6.020 2.007 7.352", "Ge 6.020 6.020 7.352", "Ge 2.007 2.007 7.352", "Ge 2.007 6.020 7.352", "H 6.020 0.818 6.390", "H 6.020 3.196 6.390", "H 6.020 7.209 6.390", "H 6.020 4.831 6.390", "H 2.007 3.196 6.390", "H 2.007 0.818 6.390", "H 2.007 4.831 6.390", "H 2.007 7.209 6.390", "Ge 7.641 3.230 45.447", "Ge 7.656 6.810 49.262", "Ge 2.974 5.947 44.536", "Ge 0.487 3.964 48.298", "Ge 5.444 6.790 42.585", "Ge 3.305 4.948 49.846", "Ge 0.137 1.473 40.250", "Ge 3.054 3.064 53.913", "Ge 3.175 2.628 40.178", "Ge 0.888 6.483 40.391", "Ge 4.595 3.121 44.717", "Ge 0.367 4.806 53.987", "Ge 4.254 2.290 51.123", "Ge 4.700 7.805 49.191", "Ge 3.609 0.523 46.448", "Ge 5.504 1.808 41.967", "Ge 6.067 2.461 53.647", "Ge 4.031 5.692 40.051", "Ge 0.519 1.079 47.338", "Ge 0.167 5.243 43.228", "Ge 1.569 6.673 51.799", "H 2.090 7.804 52.651", "H 7.842 5.519 55.205", "H 6.179 1.213 54.505", "H 2.640 1.928 54.836", "O 0.327 -0.049 41.098", "O 2.084 4.485 54.239", "O 0.199 3.737 37.954", "O 5.934 0.403 42.892", "O 3.881 6.291 48.901", "O 3.813 0.831 50.266", "O 2.095 4.145 48.901", "O 4.747 3.518 54.183", "O 7.992 1.539 45.740", "O 0.988 7.249 50.251", "O 1.286 6.190 44.177", "O 2.914 2.523 52.240", "O 0.141 3.596 43.824", "O 3.303 4.272 44.911", "O 0.616 5.209 41.546", "O 4.923 0.507 47.611", "O 5.939 3.533 45.750", "O 7.617 3.261 53.725", "O 7.947 7.514 47.688", "O 6.225 7.494 49.973", "O 5.180 3.113 43.071", "O 3.379 6.911 45.915", "O 0.230 5.807 52.554", "O 3.701 4.165 40.817", "O 7.439 5.081 49.103", "O 5.374 6.464 40.864", "O 8.008 2.291 48.510", "O 3.943 1.540 45.078", "O 7.976 6.235 38.947", "O 4.154 -0.005 37.685", "O 3.815 6.463 43.099", "O 2.834 5.506 51.434", "O 2.261 1.106 47.382", "O 4.498 3.695 50.110", "O 4.557 5.391 38.411", "O 6.575 5.837 43.494", "O 0.497 4.253 46.566", "O 6.767 2.313 40.869", "O 3.482 2.628 38.468", "O 1.493 2.506 40.564", "O 8.025 1.079 38.542", "O 2.572 6.656 39.950", "O 4.079 1.405 41.030", "O 5.754 2.015 51.980"]}, "notes_on_the_results": {"warnings": ["In r²SCAN a site in the second atomic layer of Ge is only 0.09 eV over the interface's lowest and gives a shift of +0.07 eV, so the shift hangs on which is taken.", "In r²SCAN a site in the second atomic layer of Ge is only 0.05 eV over the interface's lowest and gives a shift of −0.57 eV, so the shift hangs on which is taken.", "In r²SCAN a site in the second atomic layer of Ge is only 0.10 eV over the interface's lowest and gives a shift of −0.34 eV, so the shift hangs on which is taken.", "The doped cell has a partly filled band. So its step includes the band bending in Ge by any carriers that balance the dopant's charge, and isn't a change in the band offset."]}, "run_times": ["r²SCAN relaxation in our DFT code, 21 runs (165 atoms): 364 to 918 s each on 16 vCPUs (AMD EPYC).", "search of the dopant's sites with the learned potential PET-MAD (165 atoms): 765 s on 16 vCPUs (AMD EPYC).", "r²SCAN relaxation in our DFT code, 15 runs (165 to 166 atoms): 533 to 2,538 s each on 32 vCPUs (AMD EPYC).", "r²SCAN single point in our DFT code, 20 runs (2 to 165 atoms): 6 to 629 s each on 16 vCPUs (AMD EPYC).", "r²SCAN single point in our DFT code, 7 runs (165 atoms): 207 to 405 s each on 32 vCPUs (AMD EPYC).", "r²SCAN single point in our DFT code, 5 runs (165 atoms): 454 to 1,209 s each on 60 vCPUs (AMD EPYC, Intel Xeon).", "HSE06 single point in our DFT code, 2 runs (165 atoms): 146 to 147 s each on 32 vCPUs (AMD EPYC).", "HSE06 single point in our DFT code, 8 runs (165 atoms): 183 to 557 s each on 60 vCPUs (AMD EPYC, Intel Xeon).", "r²SCAN band edges of a bulk crystal in our DFT code, 2 runs (2 atoms): 4 to 6 s each on 16 vCPUs (AMD EPYC).", "HSE06 band edges of a bulk crystal in our DFT code (2 atoms): 6 s on 16 vCPUs (AMD EPYC)."]}